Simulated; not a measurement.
{"formula": "La2O2(SO4)", "space_group": "C2/c", "property": "formation and cohesive energy", "units": {"formation energy": "eV per atom", "cohesive energy": "eV per atom"}, "notes": ["These energies are for 0 K, without zero-point motion, and without spin–orbit coupling unless their method names it.", "The starting structure is a calculated one from the Materials Project, with 18 atoms in the primitive cell.", "A method without structure_from relaxed the crystal itself. Its time sums all of its runs on this crystal, with any search of magnetic orders. A method with structure_from starts from that ground state, whose runs its time leaves out, and so does one with relaxed_again_from, which then relaxes the crystal by its own method. Runs on elements and free atoms, which many crystals share, are mostly left out too. Machines differ, so like runs' times can differ severalfold. K-points are counted before symmetry."], "calculated": {"the local density approximation": [{"method": "LDA", "program": "our DFT code", "notes": ["Its PAW files were made for PBE, and in tests two programs' LDA formation energies typically differed by 0.01 eV per atom, and by 0.02 in oxides."], "values": {"formation energy": -3.073}, "vCPU_hours": 0.18, "longest_run": "Our DFT code, LDA single point (18 atoms, 200 k-points): 48 s on 4 vCPUs (Intel Xeon)"}], "GGAs": [{"method": "BLYP", "program": "our DFT code", "values": {"formation energy": -2.729}, "vCPU_hours": 0.24, "longest_run": "Our DFT code, BLYP single point (18 atoms, 144 k-points): 43 s on 4 vCPUs (Intel Xeon)"}, {"method": "PBE", "program": "our DFT code", "values": {"formation energy": -2.703}, "vCPU_hours": 0.21, "longest_run": "Our DFT code, PBE single point (18 atoms, 144 k-points): 46 s on 4 vCPUs (Intel Xeon)"}, {"method": "PBEsol", "program": "our DFT code", "values": {"formation energy": -2.806}, "vCPU_hours": 0.12, "longest_run": "Our DFT code, PBEsol single point with band energies (18 atoms, 36 k-points, bands at 15 k-points): 26 s on 4 vCPUs (Intel Xeon)"}, {"method": "revPBE", "program": "our DFT code", "values": {"formation energy": -2.541}, "vCPU_hours": 0.23, "longest_run": "Our DFT code, revPBE single point (18 atoms, 144 k-points): 45 s on 4 vCPUs (Intel Xeon)"}, {"method": "RPBE", "program": "our DFT code", "values": {"formation energy": -2.531}, "vCPU_hours": 0.18, "longest_run": "Our DFT code, RPBE single point (18 atoms, 144 k-points): 46 s on 4 vCPUs (Intel Xeon)"}], "GGAs with dispersion forces": [{"method": "BEEF-vdW", "program": "VASP 6.6.1", "values": {"formation energy": -2.735}}, {"method": "optB86b-vdW", "program": "VASP 6.6.1", "values": {"formation energy": -2.88}}, {"method": "optB88-vdW", "program": "VASP 6.6.1", "values": {"formation energy": -2.928}}, {"method": "PBE+D3", "program": "our DFT code", "values": {"formation energy": -2.792}, "vCPU_hours": 0.21, "longest_run": "Our DFT code, PBE+D3 single point (18 atoms, 200 k-points): 50 s on 4 vCPUs (Intel Xeon)"}, {"method": "rev-vdW-DF2", "program": "VASP 6.6.1", "values": {"formation energy": -2.862}}, {"method": "revPBE+D3", "program": "our DFT code", "values": {"formation energy": -2.723}, "vCPU_hours": 0.29, "longest_run": "Our DFT code, revPBE+D3 single point (18 atoms, 144 k-points): 44 s on 4 vCPUs (Intel Xeon)"}, {"method": "rVV10", "program": "VASP 6.6.1", "values": {"formation energy": -2.868}}, {"method": "vdW-DF-cx", "program": "VASP 6.6.1", "values": {"formation energy": -2.832}}, {"method": "vdW-DF2", "program": "VASP 6.6.1", "values": {"formation energy": -2.902}}, {"method": "vdW-DF3-opt2", "program": "VASP 6.6.1", "values": {"formation energy": -2.898}}], "meta-GGAs": [{"method": "LAK", "program": "VASP 6.6.1", "values": {"formation energy": -2.992}, "notes_on_the_results": {"notes": ["Its formation energy is from double hcp La (space group P6_3/mmc, antiferromagnetic in LAK, unlike the real metal), orthorhombic S₈ (space group Fddd) and O₂ molecules."]}}, {"method": "MS2", "program": "VASP 6.6.1", "values": {"formation energy": -2.802}}, {"method": "revTPSS", "program": "VASP 6.6.1", "notes": ["In our tests this functional took one or more elements, which it isn't run on, to energies that seem too low by over 0.1 eV per atom. A compound could do the same."], "values": {"formation energy": -2.721}}, {"method": "r²SCAN", "program": "our DFT code", "values": {"formation energy": -2.959, "cohesive energy": 6.05}, "vCPU_hours": 0.15, "longest_run": "Our DFT code, r²SCAN single point with band energies (18 atoms, 36 k-points, bands at 35 k-points): 16 s on 4 vCPUs (AMD EPYC)"}, {"method": "r²SCAN", "program": "VASP 6.6.1", "values": {"formation energy": -2.966, "cohesive energy": 6.04}}, {"method": "r²SCAN+D3", "program": "our DFT code", "values": {"formation energy": -3.002}, "vCPU_hours": 0.12, "longest_run": "Our DFT code, r²SCAN+D3 single point with band energies (18 atoms, 36 k-points, bands at 20 k-points): 20 s on 4 vCPUs (Intel Xeon)"}, {"method": "r²SCAN+D4", "program": "our DFT code", "values": {"formation energy": -3.014}, "vCPU_hours": 0.14, "longest_run": "Our DFT code, r²SCAN+D4 single point with band energies (18 atoms, 36 k-points, bands at 20 k-points): 21 s on 4 vCPUs (Intel Xeon)"}, {"method": "r²SCAN+rVV10", "program": "our DFT code", "values": {"formation energy": -3.018, "cohesive energy": 6.2}, "vCPU_hours": 0.19, "longest_run": "Our DFT code, r²SCAN+rVV10 single point (18 atoms, 36 k-points, spin-polarised): 34 s on 4 vCPUs (Intel Xeon)"}, {"method": "SCAN", "program": "VASP 6.6.1", "values": {"formation energy": -3.008}}], "hybrid functionals": [{"method": "B3LYP", "program": "our DFT code", "values": {"formation energy": -2.907}, "vCPU_hours": 0.85, "longest_run": "Our DFT code, B3LYP relaxation (18 atoms, 16 k-points, 7 steps): 1.8 min on 16 vCPUs (Intel Xeon)"}, {"method": "HSE06", "program": "our DFT code", "values": {"formation energy": -2.839}, "vCPU_hours": 0.63, "longest_run": "Our DFT code, HSE06 relaxation (18 atoms, 16 k-points, 6 steps): 49 s on 16 vCPUs (Intel Xeon)"}, {"method": "HSE06+D3", "program": "our DFT code", "values": {"formation energy": -2.926}, "vCPU_hours": 0.43, "longest_run": "Our DFT code, r²SCAN+rVV10 single point (18 atoms, 36 k-points, spin-polarised): 34 s on 4 vCPUs (Intel Xeon)"}, {"method": "HSEsol", "program": "our DFT code", "values": {"formation energy": -2.932}, "vCPU_hours": 1.3, "longest_run": "Our DFT code, HSEsol relaxation (18 atoms, 16 k-points, 7 steps): 3.3 min on 16 vCPUs (AMD EPYC)"}, {"method": "PBE0", "program": "our DFT code", "values": {"formation energy": -2.863}, "vCPU_hours": 0.75, "longest_run": "Our DFT code, PBE0 relaxation (18 atoms, 16 k-points, 6 steps): 1.7 min on 16 vCPUs (Intel Xeon)"}, {"method": "r²SCAN0", "program": "our DFT code", "values": {"formation energy": -3.034}, "vCPU_hours": 0.5, "longest_run": "Our DFT code, r²SCAN single point with band energies (18 atoms, 36 k-points, bands at 35 k-points): 40 s on 4 vCPUs (Intel Xeon)"}, {"method": "r²SCANh", "program": "our DFT code", "values": {"formation energy": -2.99}, "vCPU_hours": 0.47, "longest_run": "Our DFT code, r²SCAN single point with band energies (18 atoms, 36 k-points, bands at 15 k-points): 29 s on 4 vCPUs (Intel Xeon)"}]}, "without_a_value": [{"methods": ["AM05 in VASP"], "why": "It ran, and gave no value of this that we count. Its report says: Elemental S couldn't be calculated in AM05, so there is no formation energy."}, {"methods": ["OFR2 in VASP"], "why": "Our set-up doesn't run it."}]}